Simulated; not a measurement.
{"formula": "K2SnHBr5", "space_group": "Cmc2_1", "property": "electric field gradients and quadrupole couplings", "method": {"name": "r²SCAN+rVV10", "program": "dft", "known_error": "In our tests on 74 crystals, 83 quadrupole couplings of various elements lay typically 10% from the measured ones, and within 25% four times in five, though small ones can be far off."}, "notes": ["The gradients are for atoms at rest. Vzz is the tensor's principal value of largest size. A coupling is the size of eQVzz/h, for the isotope's tabulated quadrupole moment Q (Stone, IAEA, INDC(NDS)-0833, 2021). A site's number counts its element's sites in the structure's order.", "Spin–orbit coupling is left out, which can move the gradients at and beside Sn. In our tests it moved some heavy elements' by next to nothing, and Bi's in Bi₂Se₃ by over half.", "Our tests had no ²H.", "The remaining notes are on the crystal's structure and ground state.", "The gap of a halide in r²SCAN+rVV10 is typically 25 to 35% too narrow, by our tests."], "structure": {"cell": {"a": 4.451, "b": 18.722, "c": 12.926}, "sites": [["K", "4a", 0, 0.1228, 0], ["K", "4a", 0, 0.1334, 0.3419], ["Sn", "4a", 0, 0.1783, 0.6686], ["H", "4a", 0, 0.4807, 0.3023], ["Br", "4a", 0, 0.0257, 0.6643], ["Br", "4a", 0, 0.307, 0.013], ["Br", "4a", 0, 0.3127, 0.3275], ["Br", "4a", 0, 0.3403, 0.6696], ["Br", "4a", 0, 0.4952, 0.9086]], "relaxed_in": "r²SCAN+rVV10", "starting_structure": "a calculated one from the Alexandria database"}, "values": {"sites": {"K1": {"Vzz_1e21_V_per_m2": 0.43, "asymmetry": 0.3, "isotope": "39K", "quadrupole_coupling_size_MHz": 0.621, "highest_NQR_line_MHz": 0.315}, "K2": {"Vzz_1e21_V_per_m2": 0.61, "asymmetry": 0.72, "isotope": "39K", "quadrupole_coupling_size_MHz": 0.892, "highest_NQR_line_MHz": 0.483}, "Sn": {"Vzz_1e21_V_per_m2": -7.17, "asymmetry": 0.28}, "H": {"Vzz_1e21_V_per_m2": 1.71, "asymmetry": 0.03, "isotope": "2H", "quadrupole_coupling_size_MHz": 0.118, "highest_NQR_line_MHz": 0.089}, "Br1": {"Vzz_1e21_V_per_m2": 14.9, "asymmetry": 0.2, "Vzz_axis": "along b (towards a neighbouring Sn)", "isotope": "79Br", "quadrupole_coupling_size_MHz": 111, "highest_NQR_line_MHz": 55.8}, "Br2": {"Vzz_1e21_V_per_m2": -13.2, "asymmetry": 0.4, "Vzz_axis": "at 90° to its shortest bond (to Sn)", "isotope": "79Br", "quadrupole_coupling_size_MHz": 98.5, "highest_NQR_line_MHz": 50.6}, "Br3": {"Vzz_1e21_V_per_m2": -12.3, "asymmetry": 0.35, "Vzz_axis": "along b (along its bonds to H and K)", "isotope": "79Br", "quadrupole_coupling_size_MHz": 91.9, "highest_NQR_line_MHz": 46.9}, "Br4": {"Vzz_1e21_V_per_m2": 7.32, "asymmetry": 0.29, "Vzz_axis": "along b (towards a neighbouring Sn)", "isotope": "79Br", "quadrupole_coupling_size_MHz": 54.6, "highest_NQR_line_MHz": 27.7}, "Br5": {"Vzz_1e21_V_per_m2": 59.4, "asymmetry": 0.0, "Vzz_axis": "towards a neighbouring H", "isotope": "79Br", "quadrupole_coupling_size_MHz": 443, "highest_NQR_line_MHz": 222}}}, "ground_state": {"method": "r²SCAN+rVV10", "program": "dft", "energy_above_hull_meV_per_atom": 59, "magnetic_order": "none"}, "notes_on_the_results": {"notes": ["By Löwdin's projections, Br1's p orbital along the axis of Vzz holds 1.73 electrons, and the two across it 1.92 each on average; Br2's p orbital along the axis of Vzz holds 1.94 electrons, and the two across it 1.79 each on average; Br5's p orbital along the axis of Vzz holds 1.33 electrons, and the two across it 1.96 each on average. These counts move charge from anions to cations, so they compare only between sites with like neighbours, and to about 0.03 electron. In our tests such counts followed large changes of a gradient, but not always those of about 10%."]}, "run_times": {"this_property": ["r²SCAN+rVV10 single point with electric field gradients (18 atoms, 80 k-points): 12 s on 16 vCPUs (Intel Xeon).", "r²SCAN+rVV10 single point (18 atoms, 80 k-points): 26 s on 16 vCPUs (Intel Xeon).", "Together these used 10 vCPU-minutes."]}}